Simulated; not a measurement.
{"formula": "BaTiO3", "space_group": "P6_3/mmc", "property": "surface energy and band edges", "of": {"face": "(1 0 -1 0)", "termination": "half a plane of Ba2O2, with 2 O at 0.92 Å beneath it as cut"}, "method": {"name": "r²SCAN on a slab, with HSE06 for the band edges that are marked so", "program": "dft", "known_error": "In our tests on ten faces, ionisation energies were on average 0.4 eV off in HSE06 and 0.8 in r²SCAN, and up to 1.1 and 1.7 too low (MgO), and seven faces' affinities 0.3 and 0.4 eV off on average, and up to 0.9 and 1.2; the surface energy is untested."}, "notes": ["The cut leaves half of one plane on each side, and a face that ends in a whole plane can have very different values.", "The cut breaks 29.4 Ba–O (2.88 to 3.00 Å) and 3.7 Ti–O (1.97 Å) bonds per nm², for the two new faces together.", "The slab is bare and stoichiometric. A learned potential (PET-OMat) chose its cut and starting positions, from which r²SCAN relaxed it, with its middle held. A reconstruction may have been missed.", "The remaining notes are on the crystal's structure and ground state.", "A crystal with this formula and space group has been made, but this one began from another, predicted structure, and needn't have the same arrangement of atoms.", "The crystal lies 33 meV per atom above another structure of this formula, a measured one (COD 9016624) in space group R3m.", "The gap in r²SCAN is typically 20 to 30% too narrow, by our tests."], "caution": "Some of these results are doubtful; see the notes after them.", "values": {"surface_energy_J_per_m2": 0.79, "ionisation_energy_eV": 4.35, "electron_affinity_eV": 2.11, "ionisation_energy_hse06_eV": 5.05, "electron_affinity_hse06_eV": 1.73, "gap_at_face_eV": 2.25, "tensile_surface_stress_averaged_over_directions_N_per_m": -0.5, "outer_atoms_move_out_from_slab_middle_A": {"O": -0.08, "Ba": -0.17}}, "measured": ["Measured on BaTiO3 (P4mm): electron affinity 3.82 eV.", "Measured on BaTiO3 (phase not stated): electron affinity 3.82 eV (conduction band minimum relative to vacuum)."], "structure": {"cell": {"a": 5.757, "c": 9.467}, "sites": [["Ba", "2a", 0, 0, 0], ["Ba", "2c", "1/3", "2/3", 0.25], ["Ti", "4f", "1/3", "2/3", 0.6113], ["O", "6g", 0.5, 0, 0], ["O", "6h", 0.8149, 0.6298, 0.25]], "relaxed_in": "r²SCAN", "starting_structure": "a calculated one from the Alexandria database", "slab": {"atoms": 100, "thickness_A": 24.9, "surface_cell": {"a": 5.76, "b": 9.47, "gamma": 90.0}}}, "ground_state": {"method": "r²SCAN", "program": "dft", "energy_above_hull_meV_per_atom": 33, "magnetic_order": "none"}, "notes_on_the_results": {"notes": ["Relaxed in a learned potential, the crystal itself gains a little by distorting, which may have lowered this surface energy by up to 0.04 J/m².", "The surface stress isn't converged with thickness: a thinner slab gives -0.2 N/m."]}, "run_times": {"this_property": ["The learned potential PET-OMat, first guess at the structure, which DFT may not use (20 atoms): 10 s on 4 vCPUs (Intel Xeon).", "The learned potential PET-OMat, screening and relaxations of candidate slabs, 4 runs: from 2.0 min (at most 128 atoms, 1 face) to 12 min (at most 128 atoms, 13 faces) on 16 vCPUs (AMD EPYC), summing to 23 min.", "r²SCAN relaxation in a fixed cell, 6 runs (cell with vacuum): from 46 s (60 atoms, 6 k-points, 7 steps) to 2.7 min (120 atoms, 4 k-points, 8 steps) on 16 vCPUs (Intel Xeon), summing to 9.7 min.", "r²SCAN single point, 9 runs (cell with vacuum): from 41 s (60 atoms, 12 k-points) to 2.4 min (100 atoms, 8 k-points) on 16 vCPUs (Intel Xeon), summing to 12 min.", "r²SCAN single point, 4 runs: from 14 s (20 atoms, 81 k-points) to 72 s (60 atoms, 6 k-points, cell with vacuum) on 4 vCPUs (Intel Xeon), summing to 2.2 min.", "r²SCAN single point with band energies, 3 runs (cell with vacuum): from 3.3 min (100 atoms, 8 k-points, bands at 22 k-points) to 4.1 min (100 atoms, 12 k-points, bands at 18 k-points) on 16 vCPUs (Intel Xeon), summing to 11 min.", "r²SCAN single point with band energies (20 atoms, 48 k-points, bands at 1 k-point): 11 s on 4 vCPUs (Intel Xeon).", "HSE06 single point, 4 runs: from 23 s (20 atoms, 48 k-points) to 4.1 min (80 atoms, 4 k-points, cell with vacuum) on 16 vCPUs (Intel Xeon), summing to 11 min.", "Together these used 18 vCPU-hours.", "These runs were for 3 cuts of its faces together."]}}